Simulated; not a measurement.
{"molecule": "SiH2(nBu)", "what": "The cross section and rate for the ionisation of butyldihydridosilicon by electrons, with its polarisability, in the gas", "formula": "C4H11Si", "ligands": {"nBu": "butyl"}, "about": "Each species is calculated as one molecule in vacuum, in its lowest form found. Molecules are chosen to fill series, and some have never been made.", "series": ["The ions of Si(nBu)X2, in the gas", "The ions of SiH2X, in the gas"], "method": {"structure": "The lowest form found of the neutral, a doublet, from starts that the learned potential OrbMol-v2 proposed. It was relaxed in ωB97X-D3(BJ), in PySCF.", "cross_section": "The binary-encounter-Bethe (BEB) model of Kim and Rudd (Phys. Rev. A 50, 3954), a formula with no fitted constant, on the binding and kinetic energies of Hartree–Fock orbitals from PySCF 2.15.1. Those are in def2-TZVP. The level with the largest share (96%) of the orbital that ωB97X-D3(BJ)'s ion lacks is moved to ωB97M-V's vertical ionisation energy, as is any that lies above that, and the others keep Hartree–Fock's energies, which are often too deep. The rates depend strongly on those levels, so they're rougher than the peak. It's the total over all the ions that a collision gives, but leaves out excitation followed by autoionisation. Orbitals of like energies are listed together. Atoms beyond Ne have that basis uncontracted, and SBKJC core potentials, after Huo and Kim (Chem. Phys. Lett. 319, 576). Ionisation from those cores is left out.", "on_G₀W₀'s_levels": "The same sum, on ωB97X-D3(BJ)'s orbitals in that basis, with their binding energies from PySCF's G₀W₀ (density-fitted, by analytic continuation), and with no level moved. Each estimates a band of the photoelectron spectrum, without spin–orbit coupling, though beyond about 20 eV a real band often breaks up into satellites. Levels that DFT puts deeper than 40 eV only keep DFT's energies, and are marked so. A level's make-up is Löwdin's, in the free atoms' orbitals. Each spin has levels of its own, which only roughly stand for the ion's multiplets.", "dipole_and_polarisability": "ωB97M-V without its VV10 term, in PySCF, with all electrons in x2c-TZVPPall and diffuse functions. The polarisability is the electronic part alone, from the dipole in small static fields."}, "checks_against_measurements": ["On 13 measured peak cross sections of main-group molecules (etchants, CO2 and halides of Si, Ga, Ge and Sn), BEB on Hartree–Fock's levels is off by a mean of 1.54 Å² (20.6%), and it misses the limits that were set beforehand (20% in values, 50% in their differences, and 85% of those with the right sign). Its mean signed error is -9.8%, and its largest is 3.71 Å². Its differences between related molecules are 38% off, and 10 of the 11 that are clearly not zero have the right sign. On those 13, BEB on G₀W₀'s levels is off by 22.7%, and misses the limits too. On 7 more (alcohols, oxides of nitrogen and C2H2), which are too few to judge, the two are off by 12.5% and 20.6%, or 16.1% and 19.5% with a rough value for SiMe4.", "The rates, and the cross sections away from the peak, aren't checked.", "On 240 measured photoelectron bands up to 20 eV, of 50 small closed-shell molecules with no metal (matched in order), G₀W₀ is off by a mean of 0.24 eV (1.6%) and at most 1.0 eV, which passes the limit of 3% that was set beforehand. On 58 measured first bands of closed shells, many with heavy atoms, G₀W₀ is off by a mean of 0.15 eV (1.3%) and at most 0.5 eV, which passes the limit of 3% that was set beforehand. Radicals' aren't checked.", "On 16 measured polarisabilities (of hydrides, halides, three metallocenes and OsO4), ωB97M-V is off by a mean of 0.31 Å³ (3.6%), which passes the limit of 6% that was set beforehand, as do its trends. It had no case like this one, so this counts as unchecked."], "vertical_ionisation_energy_eV": {"ωB97M-V": 7.74, "PBE0-D3(BJ)": 7.91, "r²SCAN-D4": 7.96, "B2GP-PLYP-D3(BJ)": 7.83, "CCSD(T)": 7.89}, "Hartree–Fock_orbitals_[binding_eV,kinetic_eV,electrons]": [[8.6, 15.1, 1, "moved to the ionisation energy"], [11.7, 26.0, 2], [12.4, 25.3, 1], [12.7, 28.9, 3], [13.0, 25.7, 2], [13.2, 29.2, 2], [14.1, 28.0, 2], [15.0, 25.5, 2], [16.0, 26.9, 4], [16.9, 19.9, 1], [17.2, 22.1, 1], [18.0, 16.5, 1], [18.9, 14.2, 1], [21.6, 30.9, 2], [23.5, 34.5, 2], [26.7, 34.6, 2], [29.2, 34.2, 2], [305.3, 435.9, 8]], "BEB_cross_section_Å²": {"8 eV": 0.048, "10 eV": 0.426, "12 eV": 0.787, "15 eV": 2.2, "20 eV": 5.54, "30 eV": 10.4, "50 eV": 14.2, "70 eV": 14.8, "100 eV": 14.2, "200 eV": 11.0, "500 eV": 6.31, "1000 eV": 3.79}, "its_peak": {"eV": 70, "Å²": 14.8}, "BEB_rate_coefficient_for_Maxwellian_electrons_m³_per_s": {"kT = 2 eV": {"value": 5.4e-16, "with_the_methods'_highest_and_lowest_ionisation_energies": [4.8e-16, 5.4e-16]}, "kT = 3 eV": {"value": 3.5e-15, "with_the_methods'_highest_and_lowest_ionisation_energies": [3.3e-15, 3.5e-15]}, "kT = 5 eV": {"value": 2.1e-14, "with_the_methods'_highest_and_lowest_ionisation_energies": [2e-14, 2.1e-14]}, "kT = 10 eV": {"value": 1.1e-13, "with_the_methods'_highest_and_lowest_ionisation_energies": [1e-13, 1.1e-13]}}, "on_G₀W₀'s_levels": {"G₀W₀_levels_[binding_eV,kinetic_eV,electrons,make-up]": [[8.1, 15.0, 1, "74% Si 3p"], [11.1, 26.5, 2, "48% C 2p, 30% H 1s"], [11.8, 27.6, 1, "45% C 2p, 37% H 1s"], [12.0, 29.7, 3, "53% C 2p, 40% H 1s"], [12.4, 26.2, 2, "44% H 1s, 43% C 2p"], [12.5, 28.9, 2, "54% C 2p, 33% H 1s"], [13.3, 28.4, 2, "58% C 2p, 36% H 1s"], [14.2, 26.0, 2, "56% C 2p, 35% H 1s"], [14.9, 27.4, 4, "70% C 2p, 24% H 1s"], [15.9, 21.9, 2, "55% C 2p, 30% H 1s"], [16.8, 15.8, 1, "36% C 2p, 32% H 1s"], [17.2, 15.1, 1, "34% Si 3s, 33% H 1s"], [19.5, 31.3, 2, "33% H 1s, 33% C 2p"], [20.9, 35.1, 2, "42% C 2s, 31% H 1s"], [23.4, 35.3, 2, "54% C 2s, 25% H 1s"], [25.4, 34.9, 2, "64% C 2s, 23% H 1s"], [279.4, 435.5, 8, "99% C 1s", "DFT's"]], "BEB_cross_section_Å²": {"10 eV": 0.308, "12 eV": 0.729, "15 eV": 2.58, "20 eV": 6.45, "30 eV": 11.8, "50 eV": 15.8, "70 eV": 16.3, "100 eV": 15.5, "200 eV": 11.9, "500 eV": 6.8, "1000 eV": 4.07}, "its_peak": {"eV": 67, "Å²": 16.3}, "BEB_rate_coefficient_for_Maxwellian_electrons_m³_per_s": {"kT = 2 eV": 5.2e-16, "kT = 3 eV": 3.8e-15, "kT = 5 eV": 2.4e-14, "kT = 10 eV": 1.2e-13}, "agreement": "Its first level, at 8.14 eV, is 5% above ωB97M-V's vertical ionisation energy. Its peak is 10% above that on Hartree–Fock's levels, and its rate at kT = 3 eV is 7% above theirs."}, "in_ωB97M-V": {"dipole_moment_D": 1.07, "mean_polarisability_Å³": 12.5}, "atoms_in_ωB97X-D3(BJ)_Å": "Si 0.000 0.000 0.000; H -0.734 1.198 -0.507; H 0.527 -0.784 -1.155; C -0.504 1.944 4.292; C -0.094 0.954 3.204; C 0.953 1.517 2.241; C 1.388 0.521 1.159; H -0.930 2.862 3.853; H 0.364 2.242 4.904; H -1.259 1.514 4.968; H -0.987 0.644 2.630; H 0.299 0.030 3.665; H 1.834 1.845 2.821; H 0.550 2.427 1.762; H 2.181 0.962 0.528; H 1.829 -0.380 1.619", "run_times": ["ωB97X-D3(BJ) relaxations of a neutral species, with its vibrations, and its single points in four functionals and with spin–orbit coupling, and its ions at that structure, its Hartree–Fock orbitals and its dipole in small fields, in PySCF (16 atoms): 777 s on 4 vCPUs (AMD EPYC).", "ωB97X-D3(BJ) single points of a neutral and its cation, with the neutral's Hartree–Fock orbitals and G0W0 levels, in PySCF (16 atoms): 107 s on 4 vCPUs (Intel Xeon)."]}